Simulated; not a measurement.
{"material": "amorphous Sn₇₉Si₂₁ oxide", "family": "amorphous oxide semiconductors", "design": {"base": "Sn", "second": "Si", "second_percent": 21, "third": null, "third_percent": 0, "fourth": null, "fourth_percent": 0}, "nominal_atomic_percent": {"O": 66.67, "Si": 7.0, "Sn": 26.33}, "method": "One cell of this glass, which learned potentials quenched from the melt and DFT then relaxed. One cell's values scatter about the glass's. Springs kept the hot anions from pairing. So fast a quench leaves more disorder than a real glass has, and the composition may really crystallise or unmix. VASP then calculated the cells in r²SCAN+rVV10 at one k-point, without spin. A cell counts as relaxed if no force is over 0.15 eV/Å. A learned potential proposes how the ions follow a strain or a field, and directions in which it slides are pinned. That can leave one cell's modulus a fifth too high. The moduli are Voigt's averages, an upper bound. Neighbours are counted within 1.32 times the cation's usual distance to its three nearest anions, and their means are over the cations. The mean bond length averages each kind of bond's median. The formation energy is from the elements' crystals and molecules, whose runs had their own cutoff and k-meshes, with no correction. The electrons' responses are plain r²SCAN's. ε∞ is from our DFT code, by perturbation theory on a 3×3×3 mesh, with the cells as VASP had relaxed them. The ions' part of κ is VASP's, with Born charges from a finite field at one k-point. The spectrum is VASP's, of independent electrons on a 3×3×3 mesh, with the empty bands raised by HSE06's shift. Tauc's line is fitted where α is 30,000 to 200,000 per cm, and no gap is given where it ends well below the cells' lowest transitions. The index is at 633 nm, from our DFT code's ε∞, with that spectrum's dispersion.", "check_against_measurements": {"summary": "Against measurements on dense films and bulk glasses of oxides and oxynitrides, this method's mean error, and its root-mean-square error in a change, were: density 1% low and 5% (45 cases); Young's modulus 18% low and 21% (29 cases); index 1% high and 3% (34 cases); dielectric constant κ 3% low and 37% (76 cases); Tauc gap 13% low and 23% (31 cases, and 1 with no value). Over amorphous materials of all sorts, they were 1% high and 2% for 50 bond lengths, and 1% high and 13% for 53 coordination numbers. No formation energy or thermal conductivity was compared. Those cases had ε∞ from VASP's finite field at one k-point, so the index and κ with our DFT code's ε∞ haven't been compared with measurements.", "properties": {"density": {"bar": "met", "least_change_taken_as_resolved": "12%"}, "Young's modulus": {"bar": "missed, with an error in a change of 21% (23% among films), against a bar of 11% and 64% for predicting no change", "least_change_taken_as_resolved": "26%"}, "refractive index": {"bar": "missed, with an error in a change of 4.1% among films, against a bar of 3.5% and 19% for predicting no change", "least_change_taken_as_resolved": "7%"}, "dielectric constant κ": {"bar": "missed, with an error in a change of 37% (45% among films), against a bar of 15% and 90% for predicting no change", "least_change_taken_as_resolved": "57%"}, "mean bond length": {"bar": "missed, with an error in a change of 2.7% among films, against a bar of 2% and 22% for predicting no change", "least_change_taken_as_resolved": "4%"}, "mean coordination number": {"bar": "missed, with an error in a change of 13% (15% among films), against a bar of 10% and 69% for predicting no change", "least_change_taken_as_resolved": "17%"}}}, "atoms_in_the_cell": {"O": 66, "Si": 7, "Sn": 26}, "density_g_per_cm3": 5.811, "youngs_modulus_gpa": 116.674, "mean_coordination": 5.636, "mean_bond_length_angstrom": 2.008, "formation_energy_ev_per_atom": -1.961, "static_dielectric_constant": 13.085, "refractive_index": 2.017, "tauc_gap_ev": 2.516, "bulk_modulus_gpa": 107.453, "shear_modulus_gpa": 44.227, "electronic_dielectric_constant": 3.898, "hse06_gap_between_levels_at_gamma_ev": 2.398, "failures": [], "structure_from_the_learned_potential": {"cubic_cell_side_angstrom": 10.754, "positions_angstrom": {"O": [[5.271, 5.423, 9.196], [5.201, 7.057, 4.159], [4.397, 0.43, 9.235], [4.218, 3.113, 10.691], [0.742, 7.693, 5.166], [2.496, 5.405, 10.113], [4.915, 1.501, 1.596], [10.188, 3.341, 10.597], [4.721, 6.139, 1.031], [8.314, 4.085, 4.343], [3.338, 8.111, 2.293], [9.201, 0.489, 9.875], [1.442, 4.312, 4.802], [1.504, 10.244, 2.554], [9.935, 3.753, 6.34], [8.713, 9.163, 0.676], [8.774, 6.789, 6.19], [9.28, 9.307, 7.698], [3.533, 10.026, 0.607], [8.087, 7.168, 2.949], [9.607, 9.49, 4.894], [2.541, 2.027, 3.543], [3.463, 4.451, 7.111], [2.55, 6.326, 5.705], [1.831, 6.512, 3.206], [8.262, 5.433, 8.301], [10.381, 5.707, 4.372], [7.174, 3.009, 10.264], [7.09, 8.931, 5.116], [7.067, 0.44, 0.744], [1.638, 1.72, 1.022], [10.682, 5.703, 0.776], [5.329, 10.321, 6.419], [10.454, 1.632, 4.394], [4.958, 10.023, 3.119], [1.614, 7.627, 0.25], [9.756, 7.227, 9.716], [1.327, 0.032, 9.412], [3.833, 1.608, 6.49], [2.582, 4.425, 2.044], [7.483, 2.993, 7.129], [2.042, 2.585, 9.13], [4.503, 7.752, 6.65], [1.521, 7.71, 8.375], [9.923, 0.793, 1.328], [7.894, 10.69, 3.375], [10.457, 7.983, 2.636], [5.777, 1.767, 4.654], [6.76, 0.504, 8.387], [6.732, 8.171, 8.79], [6.253, 4.791, 2.848], [7.348, 6.568, 0.531], [4.25, 8.253, 9.435], [7.558, 2.465, 2.421], [10.246, 1.964, 8.234], [8.033, 0.602, 6.027], [0.531, 4.66, 8.242], [2.955, 9.112, 4.91], [6.288, 5.311, 6.613], [0.038, 3.401, 2.405], [2.943, 9.766, 7.769], [8.675, 4.675, 1.795], [4.271, 4.235, 4.558], [5.215, 2.774, 8.37], [1.429, 2.4, 6.655], [5.699, 8.472, 1.227]], "Si": [[8.648, 10.745, 0.614], [10.092, 4.199, 1.177], [7.602, 3.977, 2.817], [8.148, 10.164, 4.871], [0.27, 3.246, 7.493], [1.285, 5.976, 4.656], [4.353, 9.27, 1.751]], "Sn": [[3.572, 4.067, 9.044], [2.745, 6.217, 1.35], [0.663, 1.203, 2.752], [5.696, 7.091, 10.253], [0.734, 6.184, 9.548], [10.335, 3.59, 4.353], [5.065, 8.939, 4.936], [5.714, 1.657, 10.329], [9.209, 7.325, 1.118], [8.159, 4.803, 6.267], [5.982, 1.596, 6.603], [4.549, 5.728, 5.806], [8.55, 7.535, 8.113], [9.448, 7.584, 4.41], [2.389, 8.139, 6.606], [8.759, 0.437, 7.922], [5.261, 9.562, 8.227], [2.954, 3.022, 5.329], [6.331, 1.003, 2.907], [0.257, 1.574, 10.271], [6.186, 6.699, 2.41], [6.745, 4.132, 8.722], [3.291, 2.68, 1.711], [2.697, 1.037, 8.052], [2.423, 9.121, 9.888], [1.604, 8.552, 3.379]]}}, "structure_relaxed_by_dft": {"cubic_cell_side_angstrom": 10.743, "positions_angstrom": {"O": [[5.282, 5.413, 9.181], [5.185, 7.06, 4.148], [4.387, 0.419, 9.207], [4.215, 3.102, 10.677], [0.742, 7.678, 5.17], [2.518, 5.429, 10.082], [4.906, 1.506, 1.609], [10.186, 3.339, 10.58], [4.711, 6.126, 1.03], [8.302, 4.083, 4.341], [3.336, 8.113, 2.278], [9.198, 0.47, 9.872], [1.437, 4.302, 4.817], [1.489, 10.233, 2.563], [9.928, 3.76, 6.344], [8.703, 9.138, 0.68], [8.78, 6.774, 6.189], [9.254, 9.299, 7.687], [3.53, 10.039, 0.602], [8.073, 7.168, 2.951], [9.609, 9.477, 4.882], [2.532, 2.024, 3.541], [3.483, 4.43, 7.086], [2.549, 6.319, 5.724], [1.862, 6.495, 3.213], [8.248, 5.424, 8.302], [10.373, 5.699, 4.351], [7.17, 2.982, 10.284], [7.087, 8.916, 5.131], [7.048, 0.426, 0.745], [1.632, 1.703, 1.02], [10.683, 5.696, 0.776], [5.329, 10.325, 6.401], [10.437, 1.624, 4.406], [4.958, 10.025, 3.115], [1.601, 7.631, 0.261], [9.75, 7.215, 9.697], [1.315, 0.026, 9.405], [3.836, 1.61, 6.483], [2.518, 4.41, 1.983], [7.485, 2.994, 7.136], [2.043, 2.588, 9.124], [4.502, 7.766, 6.654], [1.528, 7.7, 8.364], [9.901, 0.785, 1.343], [7.867, 10.674, 3.382], [10.46, 7.961, 2.625], [5.774, 1.806, 4.659], [6.754, 0.493, 8.386], [6.719, 8.158, 8.77], [6.245, 4.796, 2.843], [7.341, 6.558, 0.519], [4.231, 8.244, 9.425], [7.553, 2.466, 2.415], [10.235, 1.962, 8.234], [8.036, 0.606, 6.028], [0.544, 4.662, 8.234], [2.955, 9.098, 4.893], [6.282, 5.321, 6.565], [0.021, 3.378, 2.41], [2.926, 9.77, 7.734], [8.675, 4.684, 1.798], [4.245, 4.248, 4.514], [5.226, 2.773, 8.364], [1.423, 2.381, 6.65], [5.692, 8.468, 1.217]], "Si": [[8.631, 10.722, 0.624], [10.09, 4.194, 1.175], [7.595, 3.981, 2.815], [8.148, 10.15, 4.877], [0.274, 3.242, 7.493], [1.289, 5.966, 4.659], [4.352, 9.277, 1.745]], "Sn": [[3.578, 4.067, 9.029], [2.74, 6.215, 1.343], [0.65, 1.204, 2.755], [5.683, 7.084, 10.239], [0.741, 6.182, 9.538], [10.321, 3.584, 4.358], [5.063, 8.94, 4.924], [5.704, 1.633, 10.325], [9.205, 7.302, 1.116], [8.147, 4.792, 6.268], [5.976, 1.601, 6.609], [4.544, 5.728, 5.776], [8.54, 7.524, 8.104], [9.439, 7.571, 4.404], [2.382, 8.141, 6.594], [8.749, 0.443, 7.924], [5.243, 9.533, 8.194], [2.959, 3.017, 5.32], [6.32, 1.021, 2.92], [0.251, 1.563, 10.268], [6.179, 6.7, 2.404], [6.761, 4.113, 8.749], [3.277, 2.674, 1.703], [2.686, 1.043, 8.037], [2.415, 9.12, 9.889], [1.607, 8.532, 3.368]]}}, "run_times": ["r²SCAN response to a field in our DFT code, 4 runs (99 to 102 atoms): 28 to 30 s each on one H100."]}